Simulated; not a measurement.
{"material": "amorphous SiO₂/largely crystalline HfO₂ with an oxide layer of 50% Dy and 50% In, at 3.6×10¹⁴ cations/cm²", "family": "thinner and thicker dipole layers between amorphous silica and largely crystalline hafnia", "design": {"dopant": "Dy", "codopant": "In", "share": 50, "cations": 4}, "added_cations_1e14_per_cm2": {"Dy": 1.81, "In": 1.81}, "method": "Learned potentials made this structure. NEP89 quenched the two films, and PET-MAD relaxed them, and then, with every mass set to 25 u, melted the middle of the stack at 5000 K, held it at 3200 K for 4.5 ps, cooled it to 1400 K in 9 ps and then to 100 K, and relaxed it. r²SCAN in our DFT code at 500 eV (PAW, Γ point, dipole correction) then relaxed it for up to 12 steps, towards 0.12 eV/Å. Atoms tagged 0 stayed where the potentials put them, and those tagged 2 moved as one body. The undoped stacks' and crystalline oxides' values were calculated beforehand in our DFT code, with the same PAW files. A threshold shift is the vacuum step of a blank, which is the same stack with a layer of HfO₂, less this stack's. The learned potential is poor for open 4f shells, so it melted Y in place of Dy, and only the DFT relaxation tells the two apart. There Dy is trivalent, with its 4f electrons held in the core, so their levels are left out of the gap. The blank's layer has as many cations as this one. What HSE06 adds to the blank is taken from a blank with eight. No cell was tested for whether bonds still join the silica to the hafnia.", "check_against_measurements": "At this dose the method failed its check. With La, Al and Y, mean shifts from the blank were 0.165 V off, where predicting no shift gives 0.166, though the three came out in the measured order. From the stack with no layer, which wasn't the check's zero, they were 0.05 V off. The measured values were interpolated or scaled from other doses, and the other elements and quantities are unchecked at this one. Measured with Dy alone, in other stacks: about −0.25 V from a 1 nm cap, of which an unknown share reached the interface (Van Elshocht et al., Journal of Vacuum Science and Technology B 27, 209, 2009). No measured shift was compared for In.", "limits": "There is no silicon channel, gate metal or fixed charge, and the layer was put at the interface by hand. The potentials have no explicit long-range electrostatics. PET-MAD's energies favour large dipoles more than r²SCAN's do, so it probably exaggerates differences between layers. The slab's free faces can set its gap. The melt's height is fixed by an assumed volume for each oxide, which the added thickness mostly repeats.", "note": "This is one small glass. Its step scatters from glass to glass by 0.6 to 1.2 V, depending on the layer, so only the mean of many is a prediction. A state's shares are as our DFT code divides it among the atoms, and another division would give other shares.", "caution": "Some of these results are doubtful; see the notes after them.", "zero_of_the_shifts": "The blank only adds HfO₂ to HfO₂, which should shift nothing, yet its vacuum step lies 0.21 ± 0.05 V from that of the stack with no layer, for an unknown cause. So the zero of these shifts is unsure by about that much, and those from the blank were mostly more negative than the measured ones. This layer's mean shift is negative from the blank and positive from the stack with no layer, so the calculation doesn't show which way it moves a threshold.", "threshold_shift_of_all_cells_V": {"mean": -0.118, "standard_error": 0.064, "cells": 128, "mean_from_the_stack_with_no_layer": 0.095}, "r2SCAN": {"vacuum_step_hafnia_less_silica_eV": -2.112, "slab_gap_eV": 3.884, "highest_filled_state_shares": {"Si": 0.01, "O": 0.93, "Hf": 0.06, "In": 0.0, "Dy": 0.0}, "lowest_empty_state_shares": {"Si": 0.0, "O": 0.4, "Hf": 0.56, "In": 0.03, "Dy": 0.0}, "threshold_shift_V": 0.139, "largest_force_left_eV_per_angstrom": 0.125, "dopants": {"Dy": {"effective_coordination_number": 4.74, "oxygen_bond_angstrom": 2.247, "share_of_its_oxygens_on_Si": 0.62, "share_of_its_oxygens_on_Hf": 0.38}, "In": {"effective_coordination_number": 4.35, "oxygen_bond_angstrom": 2.115, "share_of_its_oxygens_on_Si": 0.67, "share_of_its_oxygens_on_Hf": 0.56}}, "Si_O_Si_bridges": 40, "oxygens_on_one_Si": 16, "O_O_bonds": 0}, "structure_from_the_learned_potentials": {"cell_angstrom": [10.5, 10.5, 28.0], "elements": "Si O O O O O Si Si Si O O Si O O O O Si O Si O O Si Si O O O Si O O Si O O Si Si O Si O Si O O Si Si Si O O O O O Si O O O O O O O O O Si O O O Si O Si O Si O O O Si O Hf Hf Hf O O O O O O O O O O O O Hf Hf Hf O O Hf Hf Hf O Hf Hf O Hf Hf O O O O O Hf O O O Hf Hf O Hf O O O Hf O Hf O O O O O O O O Hf O O O O O O Hf Hf Hf O Hf O O O O In O O O In O O O Dy Dy", "tags": "1110001011101001010110000001010001111000110010010101001010110110100101012222112221122111111211222121212111221111211122122111122222122121222111221111111111", "positions_angstrom": [[9.121, 5.379, 11.581], [8.976, 5.315, 9.968], [3.832, 10.293, 9.556], [1.648, 9.165, 5.684], [3.771, 7.743, 5.306], [7.476, 1.032, 5.947], [0.273, 3.013, 12.769], [8.667, 5.42, 8.36], [7.546, 5.227, 14.022], [0.093, 1.43, 12.605], [6.166, 3.448, 11.306], [5.131, 8.196, 6.093], [10.144, 6.644, 11.98], [7.151, 5.95, 8.24], [3.136, 3.356, 7.249], [7.795, 5.664, 12.459], [9.757, 3.975, 6.338], [9.546, 3.902, 12.152], [4.71, 3.02, 7.222], [3.676, 2.66, 10.847], [2.003, 4.255, 9.467], [0.182, 9.459, 6.3], [2.316, 7.725, 6.002], [6.136, 0.165, 7.969], [9.752, 8.157, 5.963], [8.655, 4.036, 7.526], [6.038, 0.501, 6.41], [10.045, 9.336, 12.07], [9.465, 2.635, 5.533], [2.696, 3.939, 10.941], [4.958, 1.707, 6.283], [1.26, 6.576, 5.583], [10.224, 6.617, 6.148], [4.065, 9.05, 10.629], [0.584, 7.813, 16.792], [5.215, 2.6, 10.352], [8.738, 8.108, 13.931], [5.891, 5.716, 7.251], [1.317, 1.88, 8.551], [0.708, 3.971, 7.055], [5.494, 10.43, 9.428], [1.586, 3.988, 15.278], [0.189, 0.71, 8.71], [9.818, 6.382, 7.719], [8.162, 0.741, 12.145], [0.458, 9.828, 7.876], [9.933, 0.17, 5.584], [5.884, 1.108, 10.469], [9.016, 1.282, 6.3], [1.527, 3.526, 11.947], [6.062, 6.858, 6.077], [10.207, 0.513, 10.214], [9.345, 1.273, 7.921], [4.539, 5.926, 8.143], [3.478, 7.628, 9.969], [2.402, 7.455, 7.613], [8.856, 5.34, 14.936], [9.585, 5.311, 5.41], [9.674, 0.39, 11.758], [3.397, 5.235, 11.537], [4.741, 8.423, 7.664], [3.373, 9.002, 12.037], [10.051, 8.011, 12.985], [5.104, 2.772, 8.766], [4.954, 10.156, 14.4], [5.697, 9.625, 5.587], [1.774, 3.389, 8.12], [0.33, 5.201, 18.063], [5.662, 4.224, 6.652], [7.884, 2.193, 17.025], [3.788, 7.325, 8.419], [5.705, 9.047, 10.309], [4.429, 4.517, 22.254], [7.929, 9.769, 22.272], [6.178, 1.852, 21.157], [7.929, 0.737, 20.88], [2.803, 7.365, 19.081], [0.6, 0.513, 16.291], [6.18, 8.475, 22.641], [4.43, 3.264, 20.669], [7.932, 8.518, 20.687], [6.55, 3.9, 14.061], [2.654, 2.038, 19.06], [6.176, 5.664, 22.687], [6.175, 0.418, 22.693], [0.45, 3.278, 14.35], [4.638, 5.042, 16.405], [9.75, 6.12, 16.631], [4.382, 2.971, 18.552], [4.262, 8.878, 18.596], [3.546, 6.59, 14.069], [4.429, 0.736, 20.872], [4.612, 4.969, 14.495], [1.235, 3.66, 18.6], [4.428, 9.771, 22.269], [0.928, 0.738, 20.873], [0.928, 4.518, 22.259], [7.741, 3.574, 18.542], [4.431, 8.516, 20.686], [6.394, 0.792, 17.222], [7.927, 4.516, 22.258], [4.249, 7.691, 16.987], [2.679, 0.421, 22.69], [5.615, 8.868, 13.665], [6.177, 1.972, 19.024], [8.123, 10.153, 17.112], [2.68, 7.107, 21.166], [9.675, 3.225, 22.633], [4.502, 1.649, 16.976], [8.361, 5.075, 17.636], [4.559, 5.98, 18.139], [0.881, 8.594, 18.572], [9.682, 8.477, 22.643], [7.945, 8.564, 18.458], [9.813, 2.438, 18.857], [2.57, 9.806, 18.021], [7.929, 5.992, 20.874], [9.678, 1.855, 21.161], [0.994, 7.889, 13.718], [9.68, 7.108, 21.168], [2.68, 5.665, 22.687], [1.16, 5.518, 15.594], [6.019, 7.283, 19.012], [9.602, 7.434, 19.011], [3.116, 4.6, 18.629], [2.68, 3.225, 22.625], [0.924, 3.265, 20.675], [9.68, 0.42, 22.694], [2.679, 1.854, 21.156], [7.928, 3.265, 20.672], [7.997, 7.591, 16.704], [9.678, 5.665, 22.687], [0.93, 5.99, 20.873], [5.864, 4.459, 18.64], [0.929, 8.515, 20.686], [7.053, 8.199, 14.91], [0.929, 9.772, 22.268], [6.179, 7.107, 21.166], [6.178, 3.223, 22.626], [9.638, 0.934, 17.439], [1.67, 3.036, 16.66], [3.028, 3.795, 14.553], [4.43, 5.99, 20.869], [2.679, 8.477, 22.639], [6.736, 2.068, 12.732], [9.933, 9.975, 18.775], [6.061, 9.823, 18.556], [6.41, 6.33, 14.549], [2.581, 0.903, 16.453], [5.999, 9.974, 15.729], [5.255, 1.103, 13.775], [3.433, 9.981, 15.046], [2.383, 7.795, 15.466], [2.49, 7.04, 12.195]]}, "structure_after_r2SCAN": {"cell_angstrom": [10.5, 10.5, 28.0], "elements": "Si O O O O O Si Si Si O O Si O O O O Si O Si O O Si Si O O O Si O O Si O O Si Si O Si O Si O O Si Si Si O O O O O Si O O O O O O O O O Si O O O Si O Si O Si O O O Si O Hf Hf Hf O O O O O O O O O O O O Hf Hf Hf O O Hf Hf Hf O Hf Hf O Hf Hf O O O O O Hf O O O Hf Hf O Hf O O O Hf O Hf O O O O O O O O Hf O O O O O O Hf Hf Hf O Hf O O O O In O O O In O O O Dy Dy", "tags": "1110001011101001010110000001010001111000110010010101001010110110100101012222112221122111111211222121212111221111211122122111122222122121222111221111111111", "positions_angstrom": [[9.299, 5.421, 11.537], [9.046, 5.321, 9.948], [3.899, 10.313, 9.665], [1.648, 9.165, 5.684], [3.771, 7.743, 5.306], [7.476, 1.032, 5.947], [0.531, 3.114, 12.682], [8.667, 5.42, 8.36], [7.78, 5.237, 13.998], [0.544, 1.558, 12.305], [6.302, 3.468, 11.227], [5.131, 8.196, 6.093], [10.348, 6.683, 11.892], [7.151, 5.95, 8.24], [3.136, 3.356, 7.249], [7.995, 5.703, 12.44], [9.757, 3.975, 6.338], [9.746, 3.935, 12.089], [4.71, 3.02, 7.222], [3.772, 2.634, 10.899], [2.058, 4.221, 9.481], [0.182, 9.459, 6.3], [2.316, 7.725, 6.002], [6.136, 0.165, 7.969], [9.752, 8.157, 5.963], [8.655, 4.036, 7.526], [6.038, 0.501, 6.41], [10.404, 9.424, 12.145], [9.465, 2.635, 5.533], [2.895, 3.993, 10.892], [4.958, 1.707, 6.283], [1.26, 6.576, 5.583], [10.224, 6.617, 6.148], [4.152, 9.023, 10.672], [0.992, 7.851, 16.641], [5.306, 2.59, 10.344], [9.0, 8.096, 13.84], [5.891, 5.716, 7.251], [1.317, 1.88, 8.551], [0.708, 3.971, 7.055], [5.553, 10.422, 9.45], [1.799, 3.918, 15.196], [0.189, 0.71, 8.71], [9.818, 6.382, 7.719], [8.533, 0.84, 12.356], [0.458, 9.828, 7.876], [9.933, 0.17, 5.584], [6.02, 1.112, 10.451], [9.016, 1.282, 6.3], [1.758, 3.93, 12.043], [6.062, 6.858, 6.077], [10.19, 0.443, 10.181], [9.345, 1.273, 7.921], [4.539, 5.926, 8.143], [3.494, 7.661, 9.962], [2.402, 7.455, 7.613], [9.088, 5.358, 14.895], [9.585, 5.311, 5.41], [9.973, 0.446, 11.782], [3.765, 5.254, 11.309], [4.741, 8.423, 7.664], [3.53, 8.873, 12.11], [10.332, 8.026, 12.935], [5.104, 2.772, 8.766], [5.351, 10.233, 14.332], [5.697, 9.625, 5.587], [1.774, 3.389, 8.12], [0.776, 5.361, 18.016], [5.662, 4.224, 6.652], [8.274, 2.234, 16.91], [3.788, 7.325, 8.419], [5.781, 9.026, 10.304], [4.809, 4.584, 22.172], [8.309, 9.837, 22.19], [6.559, 1.92, 21.075], [8.309, 0.805, 20.797], [3.19, 7.405, 18.992], [0.972, 0.563, 16.0], [6.561, 8.542, 22.559], [4.81, 3.331, 20.587], [8.313, 8.586, 20.604], [6.805, 3.899, 14.002], [3.037, 2.094, 18.966], [6.557, 5.732, 22.604], [6.556, 0.486, 22.611], [0.657, 3.195, 14.287], [4.911, 4.912, 16.356], [10.159, 6.164, 16.517], [4.77, 3.004, 18.448], [4.609, 8.884, 18.473], [3.772, 6.525, 14.036], [4.809, 0.804, 20.79], [4.852, 4.918, 14.444], [1.586, 3.759, 18.537], [4.809, 9.839, 22.187], [1.309, 0.805, 20.79], [1.309, 4.586, 22.177], [8.157, 3.603, 18.431], [4.812, 8.584, 20.603], [6.827, 0.825, 17.17], [8.308, 4.584, 22.175], [4.67, 7.682, 16.857], [3.059, 0.488, 22.608], [5.88, 8.883, 13.615], [6.566, 2.017, 18.942], [8.576, 10.206, 17.379], [3.061, 7.174, 21.084], [10.056, 3.292, 22.55], [4.9, 1.657, 16.902], [8.805, 5.15, 17.627], [4.912, 5.976, 18.026], [1.285, 8.601, 18.459], [10.062, 8.545, 22.56], [8.13, 8.462, 18.37], [10.182, 2.555, 18.746], [2.984, 9.784, 17.79], [8.31, 6.06, 20.792], [10.058, 1.923, 21.079], [1.244, 7.82, 13.694], [10.061, 7.176, 21.085], [3.061, 5.733, 22.605], [1.336, 5.428, 15.472], [6.384, 7.304, 18.922], [9.942, 7.634, 18.897], [3.484, 4.638, 18.574], [3.06, 3.293, 22.542], [1.305, 3.332, 20.593], [10.06, 0.488, 22.612], [3.059, 1.922, 21.073], [8.309, 3.333, 20.59], [8.285, 7.65, 16.575], [10.059, 5.733, 22.605], [1.311, 6.057, 20.791], [6.257, 4.504, 18.522], [1.31, 8.583, 20.603], [7.324, 8.175, 14.804], [1.309, 9.839, 22.186], [6.56, 7.175, 21.083], [6.558, 3.29, 22.544], [10.126, 1.008, 17.304], [1.903, 3.04, 16.62], [3.259, 3.738, 14.504], [4.811, 6.058, 20.786], [3.059, 8.545, 22.557], [7.026, 2.155, 12.632], [10.845, 10.286, 18.617], [6.366, 9.832, 18.449], [6.622, 6.313, 14.528], [2.936, 0.966, 16.38], [6.509, 10.086, 15.589], [5.558, 1.152, 13.647], [3.855, 10.053, 15.015], [2.783, 8.028, 15.308], [2.678, 6.882, 12.155]]}, "notes_on_the_results": {"known_limit": "Where our DFT code holds a lanthanide's 4f shell in the core, it uses pslibrary's PAW files with an added f projector. That projector was set by agreement with VASP, so a repeat in VASP isn't wholly independent. "}, "run_times": ["melt and quench of 2 cells with the learned potential PET-MAD, 64 runs (154 atoms): 1,740 to 5,097 s each on 4 vCPUs (AMD EPYC, Intel Xeon).", "r²SCAN relaxation in our DFT code, 128 runs (154 atoms): 79 to 1,364 s each on 16 vCPUs (AMD EPYC, Intel Xeon).", "HSE06 single point in our DFT code, 4 runs (154 atoms): 399 to 471 s each on 16 vCPUs (AMD EPYC)."]}